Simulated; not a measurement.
{"material": "R-3m Bi(0001) on Pm-3m LuMg(111)", "family": "joints between two conductors", "design": {"substrate": "LuMg", "film": "Bi", "fit": 1}, "method": "One abrupt interface between two stoichiometric slabs in vacuum, at 0 K, with the film strained to the substrate. Indices are on the axes of each space group's standard setting. Each crystal was relaxed beforehand in r²SCAN+rVV10 in VASP. The learned potential PET-MAD ranked its faces and endings, and with D3 chose the arrangement, and but for magnetic metals and some other magnets set the film's thinning and inner displacements and each slab's far face, which DFT holds as they are. r²SCAN+rVV10 in our DFT code (PAW, 480 eV, dipole correction) relaxed up to 6 Å on each side of the interface, and the same atoms of each slab alone, for up to three pairs of endings. The values are those of the pair with the highest work of separation less the cost of its two cuts, which is the potential's less what the bare slabs gain in DFT.", "check_against_measurements": {"summary": "The works were compared with published values for 30 pairs. The 6 pairs of solid elements, whose values rest on estimated surface energies, were 0.27 J/m² off (root mean square), but the 24 of a metal on a carbide, nitride or boride, mostly measured as liquid drops and then raised by 28% (the median by which the solid metals' calculated surface energies exceed their liquids' measured surface tensions), were 1.3 J/m² too high on average, and their differences hardly beat predicting none (1.15 against 1.26 J/m²). The work functions of 41 faces, nearly all of elements, were 0.31 eV off, and 0.11 eV too low on average. Works between other compounds, and the distance, are unchecked. About a fifth of the library was added after this comparison: most of its magnets, ordered alloys and semimetals, every crystal of over 24 atoms, and those with Pr, Nd or a noble gas.", "properties": {"work of separation": {"bar": "missed, with an error in a change of 1.18 J/m², against a bar of 0.45 and 1.44 for predicting no change", "least_change_taken_as_resolved": "1.45 J/m²"}, "contact potential": {"bar": "missed, with an error in a change of 0.41 eV, against a bar of 0.30 and 0.82 for predicting no change", "least_change_taken_as_resolved": "0.45 eV"}}}, "known_limit": "Where our DFT code holds a lanthanide's 4f shell in the core, it uses pslibrary's PAW files with an added f projector. That projector was set by agreement with VASP, so a repeat in VASP isn't wholly independent.", "warnings": ["The 4f electrons of Lu are held in the core, as for a trivalent atom, by pslibrary's PAW files with an added f projector that was set by agreement with VASP.", "Nothing tests how far the two crystals would react in time, or whether this interface could be grown. Other faces, endings or oxygen contents can give very different values."], "caution": "Some of these results are doubtful; see the notes after them.", "substrate": {"formula": "LuMg", "space_group": "Pm-3m", "lattice_lengths_A": [3.71, 3.71, 3.71], "face": "(111)", "cells_in_the_ending": 1, "outer_planes_before_relaxing": "Lu, Mg at 1.1 Å, Lu at 2.1 Å", "on_the_relaxed_bare_face": "each element's outermost atom lies at a depth of 0.0 Å for Lu and 0.9 Å for Mg", "bare_work_function_eV": 2.97}, "film": {"formula": "Bi", "space_group": "R-3m", "lattice_lengths_A": [4.524, 4.524, 12.052], "face": "(0001)", "cells_in_the_ending": 1, "outer_planes_before_relaxing": "Bi, Bi at 1.6 Å", "note": "The lattice lengths are the unstrained crystal's, and the bare levels the strained film's.", "bare_work_function_eV": 4.15}, "fit": "4 cells of Bi(0001) on 3 of LuMg(111), with [11-20] along [1-21], in 71.5 Å² and 60 atoms; the film is strained by +0.4% and +0.4% in the plane and −0.4% along its normal", "values": {"work_of_separation_J_per_m2": 2.22, "shortest_distance_across_A": 2.93, "contact_potential_eV": 1.18}, "standard_errors": {}, "definitions": {"work_of_separation_J_per_m2": "The energy to part the interface into two relaxed slabs, with the film still strained.", "shortest_distance_across_A": "The shortest distance between an atom of the substrate and one of the film.", "contact_potential_eV": "The film's work function less the substrate's, on the bare faces that join."}, "search": ["the learned potential PET-MAD, with D3's dispersion, relaxed 32 placings of 2 pairs of endings, and has a work of separation of 2.18 J/m² for this one", "LuMg ends, before relaxing and in one cell of its face, in Lu, Mg at 1.1 Å, Lu at 2.1 Å", "Bi ends, before relaxing and in one cell of its face, in Bi, Bi at 1.6 Å"], "other_endings": ["in the same DFT with LuMg ending in Mg, Lu at 1.1 Å, Mg at 2.1 Å, which ranks 0.69 J/m² behind: contact potential +0.53 eV and work of separation 1.54 J/m², with a bare work function of 3.62 eV for LuMg and Bi–Mg nearest across (its joined cell's furthest atom, of Bi, moved 2.20 Å; less sure, for a rearranged joined cell and a slab that may have changed form)"], "bonding": "shortest distance across 2.93 Å (Bi–Lu, the film's atom first); contacts within 1.17 times their covalent radii and 0.7 Å of both atoms' shortest: Bi–Lu 28.0 per nm² at 2.93–3.57 Å, Bi–Mg 4.2 per nm² at 3.03–3.15 Å", "structure": {"cell_A": [[0.0, 9.087, 0.0], [-7.869, -4.543, 0.0], [0.0, 0.0, 38.4]], "symbols": "Mg Lu Mg Lu Mg Lu Mg Lu Mg Lu Mg Lu Mg Lu Mg Lu Mg Lu Mg Lu Mg Lu Mg Lu Mg Lu Mg Lu Mg Lu Mg Lu Mg Lu Mg Lu Bi Bi Bi Bi Bi Bi Bi Bi Bi Bi Bi Bi Bi Bi Bi Bi Bi Bi Bi Bi Bi Bi Bi Bi", "substrate_atoms": 36, "positions_from_the_learned_potential_A": [[-5.24, 3.03, 7.59], [-2.62, 1.51, 8.71], [-5.24, -0.01, 9.36], [-5.25, 3.03, 10.59], [-2.62, 1.51, 11.77], [-5.25, 0.0, 12.72], [-5.25, 3.03, 13.79], [-2.63, 1.52, 14.91], [-5.27, -0.04, 16.02], [-5.23, 2.99, 16.89], [-2.65, 1.53, 18.19], [-5.51, -0.24, 19.31], [-7.87, -1.51, 7.59], [-5.24, 6.05, 8.71], [-7.87, 4.54, 9.36], [-0.0, 3.03, 10.59], [-5.24, 6.06, 11.77], [0.0, 0.0, 12.72], [-7.87, -1.51, 13.79], [-5.25, -3.02, 14.83], [-7.83, 4.55, 16.0], [-0.07, 3.03, 16.9], [-5.24, -3.01, 17.85], [-7.55, 4.48, 19.28], [-2.62, 7.57, 7.59], [-7.87, 1.51, 8.71], [-2.62, 4.54, 9.36], [-2.62, -1.51, 10.59], [-7.87, 1.51, 11.77], [-2.62, 4.54, 12.72], [-2.62, 7.57, 13.79], [-0.0, 6.06, 14.9], [-2.65, 4.6, 16.02], [-2.6, -1.45, 16.93], [-0.01, 6.06, 18.08], [-2.73, 4.89, 19.35], [-2.68, 6.26, 30.81], [-0.06, 6.26, 29.22], [-1.38, 3.98, 26.69], [-2.69, 6.23, 25.1], [-0.28, 0.04, 22.29], [-0.47, 2.86, 19.94], [-2.68, 1.72, 30.81], [-0.06, 1.72, 29.22], [-1.38, -0.57, 26.69], [-2.69, 1.71, 25.06], [-0.03, 6.03, 21.51], [-2.58, -1.02, 19.99], [-6.62, 3.99, 30.81], [-4.0, 3.99, 29.22], [-5.31, 1.7, 26.69], [-6.64, 3.99, 25.12], [-5.04, -0.02, 22.34], [-4.9, 2.75, 19.93], [-6.62, -0.56, 30.81], [-4.0, -0.55, 29.22], [-5.31, -2.84, 26.69], [-6.6, -0.56, 25.12], [-2.73, 4.44, 22.4], [-5.31, -3.06, 21.51]], "relaxed_positions_A": [[-5.24, 3.03, 7.59], [-2.62, 1.51, 8.71], [-5.24, -0.01, 9.36], [-5.25, 3.03, 10.59], [-2.62, 1.51, 11.77], [-5.25, 0.0, 12.72], [-5.25, 3.03, 13.79], [-2.61, 1.51, 14.91], [-5.25, -0.05, 16.07], [-5.17, 2.98, 16.95], [-2.58, 1.47, 18.16], [-5.51, -0.35, 19.55], [-7.87, -1.51, 7.59], [-5.24, 6.05, 8.71], [-7.87, 4.54, 9.36], [-0.0, 3.03, 10.59], [-5.24, 6.06, 11.77], [0.0, 0.0, 12.72], [-7.87, -1.51, 13.79], [-5.25, -3.04, 14.84], [-7.8, 4.54, 16.16], [-0.05, 3.07, 16.9], [-5.3, -3.05, 17.9], [-7.35, 4.4, 19.73], [-2.62, 7.57, 7.59], [-7.87, 1.51, 8.71], [-2.62, 4.54, 9.36], [-2.62, -1.51, 10.59], [-7.87, 1.51, 11.77], [-2.62, 4.54, 12.72], [-2.62, 7.57, 13.79], [0.03, 6.05, 14.92], [-2.65, 4.57, 15.98], [-2.59, -1.53, 16.88], [0.06, 6.12, 18.14], [-2.69, 4.78, 19.28], [-2.51, 6.27, 30.65], [0.12, 6.27, 29.06], [-1.2, 3.99, 26.53], [-2.53, 6.25, 24.88], [-0.86, -0.59, 22.49], [-0.37, 2.71, 19.89], [-2.51, 1.73, 30.65], [0.12, 1.73, 29.06], [-1.2, -0.56, 26.53], [-2.5, 1.71, 24.91], [-0.04, 5.67, 21.5], [-2.44, -1.1, 19.77], [-6.44, 4.0, 30.65], [-3.82, 4.0, 29.06], [-5.14, 1.72, 26.53], [-6.45, 3.99, 24.91], [-4.29, -0.44, 22.42], [-4.88, 2.6, 19.99], [-6.44, -0.55, 30.65], [-3.82, -0.54, 29.06], [-5.14, -2.83, 26.53], [-6.44, -0.58, 24.91], [-2.68, 4.15, 22.28], [-5.16, -3.23, 21.53]], "largest_force_eV_per_A": 0.073}, "notes_on_the_results": {"warnings": ["Bi has few states at its Fermi level, which its faces, strain or doping can therefore move, and it's calculated without spin–orbit coupling.", "The joined cell has rearranged, moving an atom of Bi in Bi by 2.5 Å, and another search could end elsewhere.", "In the joined cell, through much of the slab of Bi, some distances between neighbours have changed by about 0.9 Å beyond any strain, so it may no longer have the structure that is named."]}, "run_times": ["structure search with the learned potential PET-MAD and D3 (60 atoms): 93 s on 16 vCPUs (Intel Xeon).", "r²SCAN+rVV10 relaxation of a slab in our DFT code, 4 runs (36 to 60 atoms): 65 to 593 s each on 16 vCPUs (AMD EPYC).", "r²SCAN+rVV10 single point of a slab in our DFT code, 2 runs (60 atoms): 219 to 304 s each on 60 vCPUs (AMD EPYC).", "r²SCAN+rVV10 single point of a slab in our DFT code, 2 runs (36 atoms): 401 to 464 s each on 16 vCPUs (AMD EPYC).", "r²SCAN+rVV10 relaxation of a slab in our DFT code (24 atoms): 33 s on 16 vCPUs (Intel Xeon).", "r²SCAN+rVV10 single point of a slab in our DFT code (24 atoms): 71 s on 16 vCPUs (AMD EPYC)."]}